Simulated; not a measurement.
{"formula": "KTlZnCl4", "space_group": "P2_1/m", "property": "spin–orbit splittings at the band edges", "method": {"name": "r²SCAN with spin–orbit coupling", "program": "dft", "known_error": "In our tests on 11 semiconductors with no atom heavier than tellurium, r²SCAN's split-off energies were typically 5% under the measured ones (in Carrier and Wei, arXiv:cond-mat/0403409), while its gaps are usually too narrow, and its spin splittings have had only one test against measurement (Sakano et al., arXiv:1205.3005)."}, "notes": ["The bands, and so the gap, were made self-consistent with spin–orbit coupling, with no atom moved.", "The crystal has an inversion, which with time reversal keeps every level twofold, so no band's spins are split.", "Coordinates of k are in the reciprocal axes of the conventional cell.", "The remaining notes are on the crystal's structure and ground state.", "Without spin–orbit coupling, the gap in r²SCAN+rVV10 of a halide of Tl or Pb is typically about 10% too narrow.", "With spin–orbit coupling a gap in r²SCAN+rVV10 is usually too narrow, so it needn't be nearer the real one than the gap without."], "structure": {"cell": {"a": 6.621, "b": 6.919, "c": 8.961, "beta": 110.05}, "sites": [["K", "2e", 0.1983, 0.25, 0.0359], ["Tl", "2e", 0.2991, 0.25, 0.5835], ["Zn", "2e", 0.7981, 0.25, 0.2168], ["Cl", "2e", 0.575, 0.25, 0.3556], ["Cl", "2e", 0.6277, 0.25, 0.9495], ["Cl", "4f", -0.0237, 0.494, 0.7239]], "relaxed_in": "r²SCAN+rVV10", "starting_structure": "a calculated one from the Alexandria database"}, "values": {"r²SCAN_gap_without_the_coupling_eV": 4.77, "r²SCAN_gap_with_the_coupling_eV": 4.51, "valence_top_at": "near k = (0, 0.42, 0.5)", "conduction_bottom_at": "zone-boundary point k = (0, 0, 0.5)", "valence_spin_splitting_meV": 0, "valence_spin_splitting_coefficient_α_eV_Å": 0, "conduction_spin_splitting_meV": 0, "conduction_spin_splitting_coefficient_α_eV_Å": 0}, "ground_state": {"method": "r²SCAN+rVV10", "program": "dft", "energy_above_hull_meV_per_atom": 4, "magnetic_order": "none"}, "notes_on_the_results": {"notes": ["Without the coupling, neither edge is a threefold level that lies clear of the other bands, so no split-off energy is given."]}, "run_times": {"this_property": ["r²SCAN single point, 2 runs (14 atoms): 24 s (24 k-points) and 26 s (96 k-points) on 4 vCPUs (Intel Xeon).", "r²SCAN single point with band energies, 3 runs (14 atoms, 24 k-points): from 7 s (bands at 37 k-points) to 20 s (bands at 86 k-points) on 16 vCPUs (Intel Xeon), summing to 43 s.", "r²SCAN+SOC single point with band energies (14 atoms, 24 k-points, with a search for the band edges over many further k-points): 23 s on 16 vCPUs (Intel Xeon).", "Together these used 21 vCPU-minutes."]}}